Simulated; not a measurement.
{"formula": "NaBa3Os2O9", "space_group": "P6_3/mmc", "property": "electric field gradients and quadrupole couplings", "method": {"name": "r²SCAN", "program": "dft", "known_error": "These runs use the DFT code's usual PAW data, as the ground state did."}, "notes": ["The gradients are for atoms at rest. Vzz is the tensor's principal value of largest size. A coupling is the size of eQVzz/h, for the isotope's tabulated quadrupole moment Q (Stone, IAEA, INDC(NDS)-0833, 2021). A site's number counts its element's sites in the structure's order.", "Spin–orbit coupling is left out, which can move the gradients at and beside Os. In our tests it moved some heavy elements' by next to nothing, and Bi's in Bi₂Se₃ by over half.", "We haven't compared a gradient at Os with measurement, so the known error doesn't cover it.", "The gradients are those of the magnetic state, whose order, uneven filling of the orbitals or slight distortion can give a site a gradient or an asymmetry that the structure's symmetry forbids. Where it makes a site's atoms differ, the largest is given. An NQR line leaves out the hyperfine field of that order, which would split it.", "The gradient at Os depends on how its open d shell is filled, which spin–orbit coupling, left out here, can change. In our tests on four salts of Fe with nearly degenerate d orbitals, the splittings were mostly 1.6 to 3 times too large.", "The remaining notes are on the crystal's structure and ground state.", "A real form can lie above another if it is made at high pressure or temperature. DFT can also misrank two forms, as r²SCAN puts rutile above anatase, and hcp Co above bcc.", "Without a U, r²SCAN can turn an insulating oxide or halide with moments into a metal.", "The magnetic orders were compared without spin–orbit coupling, which is strong on Os, and can change which is lowest.", "r²SCAN can give a metal moments that are too large, or that the real one lacks, and can choose the wrong order."], "caution": "The crystal's structure or ground state is in some doubt; see the notes after the results.", "values": {"sites": {"Na": {"Vzz_1e21_V_per_m2": 0.1, "asymmetry": 0.0, "isotope": "23Na", "quadrupole_coupling_size_MHz": 0.251, "highest_NQR_line_MHz": 0.126}, "Ba1": {"Vzz_1e21_V_per_m2": 0.06, "asymmetry": 0.0, "isotope": "137Ba", "quadrupole_coupling_size_MHz": 0.366, "highest_NQR_line_MHz": 0.183}, "Ba2": {"Vzz_1e21_V_per_m2": -0.11, "asymmetry": 0.0, "isotope": "137Ba", "quadrupole_coupling_size_MHz": 0.614, "highest_NQR_line_MHz": 0.307}, "Os": {"Vzz_1e21_V_per_m2": -5.38, "asymmetry": 0.0, "Vzz_axis": "along c", "isotope": "189Os", "quadrupole_coupling_size_MHz": 112, "highest_NQR_line_MHz": 55.9}, "O1": {"Vzz_1e21_V_per_m2": -3.5, "asymmetry": 0.28, "isotope": "17O", "quadrupole_coupling_size_MHz": 2.17, "highest_NQR_line_MHz": 0.64}, "O2": {"Vzz_1e21_V_per_m2": 4.7, "asymmetry": 0.49, "isotope": "17O", "quadrupole_coupling_size_MHz": 2.91, "highest_NQR_line_MHz": 0.836}}}, "structure": {"cell": {"a": 5.9, "c": 14.281}, "sites": [["Na", "2a", 0, 0, 0], ["Ba", "2b", 0, 0, 0.25], ["Ba", "4f", "1/3", "2/3", 0.0883], ["Os", "4f", "1/3", "2/3", 0.6624], ["O", "6h", 0.5082, 0.0164, 0.25], ["O", "12k", 0.18, 0.36, 0.5913]], "relaxed_in": "r²SCAN", "starting_structure": "a measured one from the Crystallography Open Database"}, "ground_state": {"method": "r²SCAN", "program": "dft", "energy_above_hull_meV_per_atom": 14, "magnetic_order": "ferromagnetic"}, "notes_on_the_results": {"notes": ["By Löwdin's projections in the DFT code, Os's d orbitals hold 5.75 electrons, and dxy + dx²−y² − (dxz + dyz)/2 − dz² is −0.07, with z along the axis of Vzz. These counts move charge from anions to cations, so they compare only between sites with like neighbours, and to about 0.03 electron. A positive imbalance makes Vzz more positive, but uneven p orbitals, which aren't counted, often outweigh it.", "At Na, Ba1, Ba2, O1 and O2, a coarser mesh of k-points may change the gradient by up to a quarter, or by 0.04 × 10²¹ V/m² where it is small.", "The remaining notes are on the crystal's structure and ground state.", "The crystal lies 14 meV per atom above another structure of this formula, one from Alexandria in space group P-3m1.", "The Os ions lie on a symmetry axis and, by a rough count from the net moment, may have their d level partly filled. Uniform strains that split it led to no clearly lower state, but no run started from a Jahn–Teller distortion that alternates from ion to ion. So r²SCAN could have missed a gap that needs such a distortion, or an order of the orbitals or charges.", "The ground state's Fermi level lies about 0.3 eV below a gap of about 0.6 eV, with 2 holes between them for every 30 atoms.", "Spin–orbit coupling takes the ground state's density of states at the Fermi level from 0.31 to 0.38 per eV per atom."]}, "run_times": {"this_property": ["r²SCAN single point with electric field gradients (30 atoms, 324 k-points, spin-polarised): 5.2 min on 4 vCPUs (Intel Xeon).", "r²SCAN single point with electric field gradients on a coarser k-mesh as a check (30 atoms, 147 k-points, spin-polarised): 1.9 min on 4 vCPUs (Intel Xeon).", "r²SCAN single point (30 atoms, 576 k-points, spin-polarised): 93 s on 16 vCPUs (AMD EPYC).", "Together these used 53 vCPU-minutes."]}}